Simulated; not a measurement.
{"formula": "K2BiScSe4", "space_group": "P2/m", "property": "refractive index and optical absorption", "method": {"name": "r²SCAN with spin–orbit coupling, by independent particles, with the shift that would give HSE06's gap without the coupling, and without excitons, local fields or phonons", "program": "dft", "known_error": "In our tests it missed 15 measured gaps of compounds of Tl, Pb or Bi by 0.4 eV on average, mostly too low, and eight refractive indices were 4% too high."}, "notes": ["Each transition is smeared by 0.1 eV, which limits how well an onset is placed.", "The remaining notes are on the crystal's structure and ground state.", "Without spin–orbit coupling, the gap in r²SCAN+rVV10 of a compound of Pb, Bi or Po can be far wider than the real one, as it is in PbTe and Bi₂Te₃.", "With spin–orbit coupling a gap in r²SCAN+rVV10 is usually too narrow, so it needn't be nearer the real one than the gap without."], "caution": "Some of these results are doubtful; see the notes after them.", "values": {"refractive_index_at_long_wavelengths": 2.74, "electronic_permittivity": 7.51, "refractive_index_at_589_nm": 3.31, "refractive_index_at_589_nm_by_polarisation": {"nearly perpendicular to the ab plane": 2.78, "along b": 3.5, "at 3° from a": 3.59}, "birefringence_at_long_wavelengths": 0.39, "birefringence_at_589_nm": 0.81, "abbe_number": null, "onset_of_direct_absorption_at_1_per_μm_eV": 2.1, "onset_above_band_gap_eV": 0.14, "onset_of_direct_absorption_at_10_per_μm_eV": 2.5, "direct_absorption_at_589_nm_per_μm": 1.0, "efficiency_of_an_ideal_solar_cell_0.5_μm_thick_by_direct_absorption_percent": 19.0}, "structure": {"cell": {"a": 7.206, "b": 4.11, "c": 7.891, "beta": 107.21}, "sites": [["K", "1a", 0, 0, 0], ["K", "1e", 0.5, 0.5, 0], ["Bi", "1f", 0, 0.5, 0.5], ["Sc", "1g", 0.5, 0, 0.5], ["Se", "2m", 0.2546, 0, 0.709], ["Se", "2n", 0.2823, 0.5, 0.2997]], "relaxed_in": "r²SCAN+rVV10", "starting_structure": "a calculated one from the Alexandria database"}, "ground_state": {"method": "r²SCAN+rVV10", "program": "dft", "energy_above_hull_meV_per_atom": 11, "magnetic_order": "none"}, "notes_on_the_results": {"notes": ["Every transition is moved up by 0.42 eV, which without the coupling would make the least direct gap 2.55 eV, as in HSE06. The coupling narrows r²SCAN's least direct gap by 0.49 eV, to 1.64 eV, which the shift makes 2.06 eV. It narrows r²SCAN's band gap by 0.40 eV, and the same change turns the 2.37 eV in HSE06 into 1.97 eV.", "The absorption at 589 nm is rough: near that height above the edge, a sum on this k-mesh without the coupling can give over three times the converged absorption. The absorption that is given below without the coupling is the converged one.", "Some polarisation reaches 1 per μm at 2.08 eV, and at 2.30 eV all of them do, a spread of 0.22 eV. The first polarisation lies at 5° from a and the last nearly perpendicular to the ab plane, 89° apart.", "Up to 9 eV, the mean ε₂, smoothed by 0.1 eV, has peaks of 8.6 at 3.4 eV and 11 at 4.9 eV.", "Light of 589 nm lies above the direct gap, so the index there is the real part of a complex one, which we haven't tested and which can change fast with the wavelength. The mean index rises by 0.7230 from 656 to 486 nm, for an Abbe number of 3.2, which doesn't count, since the crystal absorbs at or near those wavelengths.", "Sunlight (AM1.5G) offers 15.3 mA/cm² above the band gap of 1.97 eV, of which a film 500 nm thick on a mirror, with no reflection at its front, absorbs 12.4 by direct transitions. With only the radiative loss of a perfect absorber with that gap, a film's efficiency would be 19.0%.", "Without the coupling, by the same functional and shift, absorption would reach 1 per μm at 2.76 eV, which is 0.39 eV above its band gap of 2.37 eV; the spread between polarisations would be 0.29 eV; the index at 589 nm would be 2.98; a film's efficiency would be 7.2%.", "HSE06's own gap with the coupling is 1.83 eV, where this spectrum takes 1.97."]}, "run_times": {"this_property": ["r²SCAN single point, 2 runs (8 atoms): 4 s (48 k-points) and 17 s (168 k-points) on 4 vCPUs.", "r²SCAN single point with band energies, 2 runs (8 atoms, 48 k-points): 7 s (bands at 26 k-points) and 13 s (bands at 97 k-points) on 4 vCPUs.", "HSE06 single point with band energies (8 atoms, 50 k-points, bands at 9 k-points): 13 s on 16 vCPUs (AMD EPYC).", "r²SCAN+SOC single point with band energies (8 atoms, 48 k-points, with a search for the band edges over many further k-points): 13 s on 16 vCPUs (Intel Xeon).", "r²SCAN+SOC single point with independent-particle optics (8 atoms, 72 k-points, 1,944-point k-mesh for the optics, 200 bands): 12 min on 16 vCPUs (Intel Xeon).", "r²SCAN single point with independent-particle optics (8 atoms, 72 k-points, 1,944-point k-mesh for the optics, 100 bands): 53 s on 16 vCPUs (Intel Xeon).", "r²SCAN single point with independent-particle optics (8 atoms, 80 k-points, 100 bands, k·p interpolation between the k-points): 32 s on 4 vCPUs (AMD EPYC).", "Together these used 3.6 vCPU-hours."]}}